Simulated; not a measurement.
{"formula": "Ni7GaBi2As2", "space_group": "I4/mmm", "property": "optical response and colour of a metal", "method": {"name": "r²SCAN", "program": "dft", "known_error": "In our tests on 21 metals, its reflectance near 633 nm missed the measured one by 4 percentage points in the median, but by 19 to 28 in copper, TiN and AuAl₂, and in an earlier test by 38 in VN."}, "notes": ["The spectrum is that of independent particles, without local fields or spin–orbit coupling. The free electrons' damping isn't calculated, but taken as 0.1 eV. The transitions between bands are smeared by 0.1 eV, and their lifetimes, which would smooth peaks and dips, are left out.", "A reflectance is a flat surface's at normal incidence, and the colour is that of its mirror reflection in daylight. They and ε are means over polarisations. The film is free-standing and has that mean ε, and the sunlight is AM1.5G. The sphere is far smaller than the wavelength, and a value for a range is a mean over photon energy.", "The lowest plasmon is taken as the first energy at which ε₁ rises through zero with an ε₂ under 2, or under 5 if that zero is sharp. The strongest peak of energy loss can lie far higher. Over 8 eV ε₁ often grazes zero, so the plasmon can be many eV wide, and another zero could have counted. Its energy hasn't been tested against measurement."], "structure": {"cell": {"a": 3.668, "c": 28.094}, "sites": [["Ni", "2a", 0, 0, 0], ["Ni", "4e", 0, 0, 0.1921], ["Ni", "8g", 0, 0.5, 0.0605], ["Ga", "2b", 0, 0, 0.5], ["Bi", "4e", 0, 0, 0.2905], ["As", "4e", 0, 0, 0.1103]], "relaxed_in": "r²SCAN", "starting_structure": "a calculated one from the Alexandria database"}, "values": {"unscreened_plasma_energy_of_free_electrons_eV": 4.37, "least_unscreened_plasma_energy_over_polarisations_eV": 2.51, "polarisation_of_plasmon_and_onset": "across c", "lowest_plasmon_eV": 17.29, "interband_onset_eV": null, "reflectance_percent": {"450 nm": 59, "550 nm": 64, "633 nm": 65, "650 nm": 65}, "permittivity_at_633_nm": {"ε1": -9.3, "ε2": 21}, "interband_ε2": {"0.5 eV": 67, "0.75 eV": 59, "1 eV": 55, "1.25 eV": 48, "1.5 eV": 33, "2 eV": 21, "3 eV": 10, "5 eV": 6.6}, "plasmonic_quality_−ε1/ε2_at_633_nm": 0.44, "colour_CIELAB": {"L*": 84, "a*": -1, "b*": 4, "C*": 4}, "sunlight_absorbed_by_an_opaque_piece_percent": 32, "daylight_through_a_10_nm_film_percent": 22, "width_of_hyperbolic_range_eV": 0.0, "absorption_of_a_small_sphere_in_water_um2_per_um3": {"400 to 700 nm": 17, "700 to 1350 nm": 3.2}, "mean_interband_ε2_from_800_to_2500_nm": 53}, "ground_state": {"method": "r²SCAN", "program": "dft", "energy_above_hull_meV_per_atom": 68, "magnetic_order": "none"}, "notes_on_the_results": {"notes": ["The free electrons' plasma energy is 4.37 eV (5.0 across c and 2.5 along c). The plasmon is given for light polarised across c, where the crystal conducts best. That polarisation's ε₁ first rises through zero at 7.77 eV, but with an ε₂ of 3.3 that is too damped to count as a plasmon. With such a loss a zero counts only if its width is under a fifth of its energy, and this one's width is 4.29 eV. The lowest zero that is sharp, or has little loss, is the plasmon at 17.29 eV.", "For light polarised across c, the ε₂ of the transitions between bands is already over 1 at 0.3 eV, the lowest energy that is looked at, so no onset is given. A clear window, in which it stays under 1 just above the plasmon, is looked for only where the plasmon lies under 5 eV.", "The absorption of a small sphere of it in water has no strong, clear peak between 0.5 and 5 eV, but rises to 81 μm² per μm³ by 5 eV. The sphere's plasmon needs ε₁ near −3.5 and a small ε₂.", "From 0.32 eV to 1.37 eV, ε₁ is negative for one polarisation and positive for another, and that is the widest of several such stretches. But to count as hyperbolic it has to be larger in size than ε₂ in both, and no such range is 0.05 eV wide. Within that stretch it comes nearest at 0.56 eV, where ε is −58 + 81i across c and 31 + 63i along c."]}, "run_times": {"this_property": ["r²SCAN single point with independent-particle optics (12 atoms, 324 k-points, 162-point k-mesh for the optics, 196 bands, k·p interpolation between the k-points): 1.8 min on 4 vCPUs (AMD EPYC)."]}}